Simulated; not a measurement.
{"formula": "Tl4Pa3SbO12", "space_group": "Im-3m", "property": "Mössbauer parameters", "of": {"nucleus": "121Sb"}, "method": {"name": "r²SCAN", "program": "dft", "known_error": "In our tests its isomer shifts missed 16 measured ones by 0.5 mm/s on average, and its quadrupole couplings missed 83 measured ones of various elements, three of them Sb's, by 10% in the median."}, "notes": ["The parameters are for atoms at rest. Velocities are for the γ ray of 37.13 keV.", "The isomer shift is against InSb, from the density at the nucleus by a straight line that is fitted to the measured shifts of 16 sites. In our tests that line put InSb itself at +0.47 mm/s, and not at zero. How well it ranks similar crystals hasn't been tested.", "The values leave out spin–orbit coupling.", "The remaining notes are on the crystal's structure and ground state.", "Few compounds of Pa have been made, so a missing competing phase is likelier than usual.", "Where empty 5f levels set the gap, that in r²SCAN can be far narrower than a hybrid functional's, and we haven't tested it against measurement.", "With spin–orbit coupling a gap in r²SCAN is usually too narrow, so it needn't be nearer the real one than the gap without."], "values": {"sites": {"Sb": {"isomer_shift_mm_per_s": 7.37, "quadrupole_coupling_mm_per_s": 0}}}, "structure": {"cell": {"a": 8.587}, "sites": [["Tl", "8c", 0.25, 0.25, 0.25], ["Pa", "6b", 0, 0.5, 0.5], ["Sb", "2a", 0, 0, 0], ["O", "12d", 0.25, 0, 0.5], ["O", "12e", 0.2378, 0, 0]], "relaxed_in": "r²SCAN", "starting_structure": "a calculated one from the Alexandria database"}, "ground_state": {"method": "r²SCAN", "program": "dft", "energy_above_hull_meV_per_atom": 34, "magnetic_order": "none"}, "notes_on_the_results": {"notes": ["By Löwdin's projections, Sb's valence shell holds 1.03 s and 1.77 p electrons. These counts move charge from anions to cations, so they compare only between sites with like neighbours, and to about 0.03 electron. In a few test crystals an s electron was worth about −19 mm/s of shift, and a p electron +1."]}, "run_times": {"this_property": ["r²SCAN single point with electric field gradients (20 atoms, 5×5×5 k-mesh): 53 s on 4 vCPUs (Intel Xeon).", "r²SCAN single point (20 atoms, 5×5×5 k-mesh): 32 s on 4 vCPUs (Intel Xeon).", "Together these used 5.7 vCPU-minutes."]}}